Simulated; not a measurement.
{"formula": "Cs2AgNiCl6", "space_group": "I4/mmm", "property": "orbital make-up of the electronic states", "method": {"name": "r²SCAN+U+rVV10 (U = 2.4 eV on Ni), with Löwdin's projections of the states", "program": "our DFT code", "known_error": "In our tests on eleven compounds of Cr to Ni, VASP's U, which acts on other orbitals than our DFT code's, gave the d states 1 to 9 points more of the valence edge, in one made the lowest empty state another band's, and moved the d states' centre up by up to 0.4 eV and the anion's p down by up to 0.6 in the five where those were compared, while another choice of orbitals often changes a share by 10 to 60% of itself."}, "notes": ["Our DFT code projects the states on free atoms' orbitals, made orthogonal by Löwdin's method, and our own script averages over energy, so counts and shares are approximate.", "A shell's centre is the mean energy of the middle 80% of its filled states, over all its element's atoms, and its marks are the means around their 10% and 90% points. Its count includes its share of the bonds, so a formally empty shell has one too.", "Energies are from the Fermi level, and states are counted down to −12 eV, or −17 for Cs 5p and Cl 3p. A shell may have gaps between its marks, so its centre is a mean and needn't be a level. Weight in a distant band can pull a mark far out, and the centre too.", "The U lowers the filled states of the shell that it acts on and raises the empty ones, so these figures depend on its size.", "Densities of states are of both spins, and are converged to about 5%, except beside narrow peaks and in dips. Those at the Fermi level are averaged over about 0.1 eV, so beside a steep edge they take in its tail.", "The empty d shell of Cs isn't projected on, though those of Ca, Sr and Ba are. So the other atoms' figures take in part of that weight, and can read up to about a fifth higher than they would beside one of those three.", "The rest of the states lies in shells that aren't named, such as most elements' outer s, or in no orbital, as between the atoms. Most metals' empty p shells aren't projected on, so their neighbours' counts and shares take in part of that weight.", "These states are calculated without spin–orbit coupling, which would split Cs 5p.", "The remaining notes are on the crystal's structure and ground state.", "r²SCAN+U+rVV10 can choose the wrong magnetic order, or give one to a crystal that really has none."], "caution": "The crystal's structure or ground state is in some doubt; see the notes after the results.", "structure": {"cell": {"a": 7.018, "c": 10.379}, "sites": [["Cs", "4d", 0, 0.5, 0.25], ["Ag", "2a", 0, 0, 0], ["Ni", "2b", 0, 0, 0.5], ["Cl", "4e", 0, 0, 0.2774], ["Cl", "8h", 0.252, 0.252, 0]], "relaxed_in": "r²SCAN+U+rVV10 (U = 2.4 eV on Ni)", "starting_structure": "a calculated one from the Alexandria database"}, "values": {"filled_shells": {"Cs 5p": {"electrons_per_atom": 6.0, "centre_eV": -6.44, "lower_mark_eV": -6.6, "upper_mark_eV": -5.7}, "Ag 4d": {"electrons_per_atom": 9.6, "centre_eV": -3.32, "lower_mark_eV": -4.7, "upper_mark_eV": -1.4}, "Ni 3d": {"electrons_per_atom": 8.3, "centre_eV": -3.79, "lower_mark_eV": -5.6, "upper_mark_eV": -1.7}, "Cl 3p": {"electrons_per_atom": 5.6, "centre_eV": -2.15, "lower_mark_eV": -4.6, "upper_mark_eV": -1.0}}, "states_at_the_fermi_level_per_eV_per_atom": 0.065, "mean_states_per_eV_per_atom_in_ranges_from_the_fermi_level": {"−1.5 to 0 eV": 0.8, "−0.3 to 0 eV": 0.027, "0 to 0.3 eV": 0.21, "0 to 1.5 eV": 0.067}, "shares_at_the_fermi_level_percent": {"Cl 3p": 65, "Ag 4d": 28, "Ni 3d": 4, "the rest": 3}, "states_at_the_fermi_level_per_eV_per_atom_of_its_element": {"Ag 4d": 0.18, "Ni 3d": 0.024, "Cl 3p": 0.07}}, "ground_state": {"method": "r²SCAN+U+rVV10", "program": "our DFT code", "energy_above_hull_meV_per_atom": 48, "magnetic_order": "ferrimagnetic", "kind_of_order_is_decided_in_this_method": false}, "notes_on_the_results": {"notes": ["Within 1.5 eV of the Fermi level the density of states, per eV and atom and averaged over about 0.1 eV, is highest (2.47) at the lower end of that range. Within 1.5 eV of the Fermi level it is lowest (0.000) at +1.25 eV.", "The remaining notes are on the crystal's structure and ground state.", "The magnetic order is undecided, since the lowest states are too close to rank with confidence.", "The electrons with a U may settle in several states, and this is the lowest that a search found in this cell.", "The crystal comes out as a metal with its U, which suits insulators: a U favours moments, and an order of charges or orbitals that would open a gap can be missed."]}, "run_times": {"this_property": ["Our DFT code, r²SCAN+U+rVV10 single point with density of states (40 atoms, 75 k-points, 400-point k-mesh for the density of states, spin-polarised): 7.2 min on 16 vCPUs (Intel Xeon)."]}}